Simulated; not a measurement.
{"material": "amorphous Si₂Ta₂O₉ on GaN", "family": "amorphous insulators on GaN and silicon carbide", "design": {"channel": "GaN", "host": "Si", "guest": "Ta", "share": 0.5, "nitrogen": 0}, "what": "one periodic stack of amorphous Si₂Ta₂O₉ and GaN(0001), with two interfaces", "formula": "Ga120Ta18H18N120O90Si18", "method": "Quenched from the melt with the learned potential PET-MAD, and partly relaxed in r²SCAN with the channel's inner planes held. The barriers use this stack's line-up, HSE06 edges for the channel, and dielectric-dependent PBE0 edges for the vibrating glass. The channel is two mirrored halves, whose backs are capped with hydrogen and face each other across a gap.", "check_against_measurements": {"summary": "Barriers for holes were compared with 18 photoemission values from three groups, mostly of simple oxides on GaN. A change of insulator within one group's values was 0.63 eV off, against 1.03 eV for predicting no change, but among the metal oxides alone it was hardly better than predicting no change. Barriers for electrons failed the same check (1.6 eV off, no better than no change), and oxynitrides, the interface's own dipole and the other properties are unchecked.", "properties": {"barrier for holes": {"bar": "missed, with an error in a change of 0.63 eV, where 0.5 was allowed and predicting no change gives 1.03", "least_change_taken_as_resolved": "0.65 eV"}}, "failed": {"barrier for electrons": "an error in a change of 1.63 eV, against a bar of 0.50 and 1.60 for predicting no change"}}, "known_limit": "Against 12 measured cases on GaN and SiC, ten of this method's conduction edges were within about 0.8 eV, as often high as low. MgO's was about 3 eV too low, and that of an oxide of Al and Ti 1.5 eV too high. So a change in the barrier for electrons between insulators was no better than predicting none.", "caveats": ["By our own rule, a cell is partly crystallised if its cations' strongest Bragg peak is over half a perfect crystal's. Glassy ones have 0.15 to 0.4 of it, and some lie between.", "The hybrid's gaps of these glasses can miss those of real films by about 2 eV either way. Silica's is 9.9 eV against a measured 8.9 (Afanas'ev and Stesmans, 2000), and MgO's barriers on GaN are 2.3 eV for holes and 0.1 for electrons, against a measured 1.2 and 2.8 (Supardan and colleagues, 2019)."], "against_photoemission": "This very pair wasn't compared. In the check's SiO₂ on GaN, the barrier for holes is within 0.1 eV of the median of 2 series of measurements (whose values span 1.2 eV). In the check's Ta₂O₅ on GaN, the insulator's conduction edge over the channel's valence edge is 0.78 eV above one group's measured value, and the barrier for holes is 0.44 eV above one group's measured value. This design may miss by another amount.", "quench_ps": 13.8, "partly_crystallised": false, "strongest_bragg_peak_of_the_cations": 0.291, "barriers_ev": {"electrons": 1.474, "holes": 2.131}, "r2scan_gap_at_one_k_point_ev": 2.367, "largest_force_left_ev_angstrom": 0.042, "structure_from_learned_potential": {"lattice_angstrom": [[9.567, 5.524, 0.0], [-9.567, 5.524, 0.0], [0.0, 0.0, 48.615]], "sites_fractional": [["Ga", 0.0072, 0.5015, 0.5778], ["Ga", 0.1625, 0.8323, 0.5767], ["Ga", 0.9957, 0.9992, 0.5757], ["Ga", 0.171, 0.3362, 0.5755], ["Ga", 0.3381, 0.6736, 0.5766], ["Ga", 0.3285, 0.1686, 0.5775], ["Ga", 0.5166, 0.5137, 0.5767], ["Ga", 0.6676, 0.8406, 0.5755], ["Ga", 0.4927, 0.0043, 0.5789], ["Ga", 0.6636, 0.331, 0.5794], ["Ga", 0.8164, 0.6608, 0.5769], ["Ga", 0.8363, 0.1674, 0.5779], ["N", 0.1686, 0.6695, 0.5635], ["N", 0.3269, 0.0036, 0.5634], ["N", 0.1656, 0.1686, 0.5634], ["N", 0.3415, 0.5045, 0.5643], ["N", 0.4997, 0.842, 0.5643], ["N", 0.4986, 0.3364, 0.5654], ["N", 0.6668, 0.6764, 0.5602], ["N", 0.8335, 0.0041, 0.5626], ["N", 0.6664, 0.1671, 0.5655], ["N", 0.8338, 0.4996, 0.5666], ["N", 0.9907, 0.8262, 0.5647], ["N", 0.0028, 0.3342, 0.5635], ["Ga", 0.1669, 0.667, 0.5237], ["Ga", 0.3328, 0.0006, 0.5238], ["Ga", 0.167, 0.167, 0.5234], ["Ga", 0.3352, 0.501, 0.5239], ["Ga", 0.5, 0.8349, 0.5241], ["Ga", 0.4997, 0.3335, 0.5244], ["Ga", 0.6668, 0.6679, 0.5219], ["Ga", 0.8333, 0.0008, 0.5233], ["Ga", 0.6665, 0.1662, 0.5248], ["Ga", 0.8335, 0.4997, 0.5248], ["Ga", 0.9985, 0.8319, 0.5241], ["Ga", 0.9999, 0.3329, 0.5237], ["N", 0.0, 0.5, 0.5105], ["N", 0.1667, 0.8333, 0.5105], ["N", 0.0, 0.0, 0.5105], ["N", 0.1667, 0.3333, 0.5105], ["N", 0.3333, 0.6667, 0.5105], ["N", 0.3333, 0.1667, 0.5105], ["N", 0.5, 0.5, 0.5105], ["N", 0.6667, 0.8333, 0.5105], ["N", 0.5, 0.0, 0.5105], ["N", 0.6667, 0.3333, 0.5105], ["N", 0.8333, 0.6667, 0.5105], ["N", 0.8333, 0.1667, 0.5105], ["Ga", 0.0, 0.5, 0.4703], ["Ga", 0.1667, 0.8333, 0.4703], ["Ga", 0.0, 0.0, 0.4703], ["Ga", 0.1667, 0.3333, 0.4703], ["Ga", 0.3333, 0.6667, 0.4703], ["Ga", 0.3333, 0.1667, 0.4703], ["Ga", 0.5, 0.5, 0.4703], ["Ga", 0.6667, 0.8333, 0.4703], ["Ga", 0.5, 0.0, 0.4703], ["Ga", 0.6667, 0.3333, 0.4703], ["Ga", 0.8333, 0.6667, 0.4703], ["Ga", 0.8333, 0.1667, 0.4703], ["N", 0.1667, 0.6667, 0.4571], ["N", 0.3333, 1.0, 0.4571], ["N", 0.1667, 0.1667, 0.4571], ["N", 0.3333, 0.5, 0.4571], ["N", 0.5, 0.8333, 0.4571], ["N", 0.5, 0.3333, 0.4571], ["N", 0.6667, 0.6667, 0.4571], ["N", 0.8333, 1.0, 0.4571], ["N", 0.6667, 0.1667, 0.4571], ["N", 0.8333, 0.5, 0.4571], ["N", 0.0, 0.8333, 0.4571], ["N", 1.0, 0.3333, 0.4571], ["Ga", 0.1667, 0.6667, 0.4169], ["Ga", 0.3333, 1.0, 0.4169], ["Ga", 0.1667, 0.1667, 0.4169], ["Ga", 0.3333, 0.5, 0.4169], ["Ga", 0.5, 0.8333, 0.4169], ["Ga", 0.5, 0.3333, 0.4169], ["Ga", 0.6667, 0.6667, 0.4169], ["Ga", 0.8333, 1.0, 0.4169], ["Ga", 0.6667, 0.1667, 0.4169], ["Ga", 0.8333, 0.5, 0.4169], ["Ga", 0.0, 0.8333, 0.4169], ["Ga", 1.0, 0.3333, 0.4169], ["N", 0.0, 0.5, 0.4037], ["N", 0.1667, 0.8333, 0.4037], ["N", 0.0, 0.0, 0.4037], ["N", 0.1667, 0.3333, 0.4037], ["N", 0.3333, 0.6667, 0.4037], ["N", 0.3333, 0.1667, 0.4037], ["N", 0.5, 0.5, 0.4037], ["N", 0.6667, 0.8333, 0.4037], ["N", 0.5, 0.0, 0.4037], ["N", 0.6667, 0.3333, 0.4037], ["N", 0.8333, 0.6667, 0.4037], ["N", 0.8333, 0.1667, 0.4037], ["Ga", 0.0, 0.5, 0.3634], ["Ga", 0.1667, 0.8333, 0.3634], ["Ga", 0.0, 0.0, 0.3634], ["Ga", 0.1667, 0.3333, 0.3634], ["Ga", 0.3333, 0.6667, 0.3634], ["Ga", 0.3333, 0.1667, 0.3634], ["Ga", 0.5, 0.5, 0.3634], ["Ga", 0.6667, 0.8333, 0.3634], ["Ga", 0.5, 0.0, 0.3634], ["Ga", 0.6667, 0.3333, 0.3634], ["Ga", 0.8333, 0.6667, 0.3634], ["Ga", 0.8333, 0.1667, 0.3634], ["N", 0.1667, 0.6667, 0.3503], ["N", 0.3333, 1.0, 0.3503], ["N", 0.1667, 0.1667, 0.3503], ["N", 0.3333, 0.5, 0.3503], ["N", 0.5, 0.8333, 0.3503], ["N", 0.5, 0.3333, 0.3503], ["N", 0.6667, 0.6667, 0.3503], ["N", 0.8333, 1.0, 0.3503], ["N", 0.6667, 0.1667, 0.3503], ["N", 0.8333, 0.5, 0.3503], ["N", 0.0, 0.8333, 0.3503], ["N", 1.0, 0.3333, 0.3503], ["H", 0.3333, 1.0, 0.3293], ["H", 0.1667, 0.1667, 0.3293], ["H", 0.3333, 0.5, 0.3293], ["H", 0.5, 0.8333, 0.3293], ["H", 0.6667, 0.6667, 0.3293], ["H", 0.6667, 0.1667, 0.3293], ["H", 0.8333, 0.5, 0.3293], ["H", 0.0, 0.8333, 0.3293], ["H", 1.0, 0.3333, 0.3293], ["Ga", 0.0033, 0.5, 0.9989], ["Ga", 0.166, 0.8291, 0.0032], ["Ga", 0.0017, 0.004, 0.0007], ["Ga", 0.1747, 0.3336, 0.0003], ["Ga", 0.3353, 0.668, 0.9972], ["Ga", 0.3338, 0.1606, 0.0012], ["Ga", 0.4982, 0.506, 0.0013], ["Ga", 0.6731, 0.8345, 0.0017], ["Ga", 0.5068, 0.999, 0.001], ["Ga", 0.6686, 0.3369, 0.9993], ["Ga", 0.8309, 0.6656, 1.0], ["Ga", 0.8374, 0.1689, 0.9997], ["N", 0.1684, 0.6632, 0.0134], ["N", 0.339, 0.9974, 0.014], ["N", 0.1708, 0.1658, 0.0144], ["N", 0.3309, 0.5034, 0.0138], ["N", 0.5023, 0.83, 0.013], ["N", 0.4982, 0.3347, 0.0121], ["N", 0.6694, 0.6677, 0.0149], ["N", 0.8365, 0.0037, 0.0141], ["N", 0.6702, 0.1712, 0.0128], ["N", 0.837, 0.5017, 0.0128], ["N", 0.9974, 0.8338, 0.0129], ["N", 0.005, 0.3328, 0.0121], ["Ga", 0.1672, 0.6649, 0.0532], ["Ga", 0.3346, 0.9999, 0.0539], ["Ga", 0.1672, 0.1668, 0.0538], ["Ga", 0.3326, 0.501, 0.0534], ["Ga", 0.4994, 0.8316, 0.0531], ["Ga", 0.5, 0.3338, 0.0529], ["Ga", 0.6674, 0.667, 0.0541], ["Ga", 0.8339, 0.0008, 0.0537], ["Ga", 0.6676, 0.1677, 0.0531], ["Ga", 0.8343, 0.5005, 0.0529], ["Ga", 0.9986, 0.8332, 0.0533], ["Ga", 0.0009, 0.3334, 0.0527], ["N", 0.0, 0.5, 0.0666], ["N", 0.1667, 0.8333, 0.0666], ["N", 0.0, 0.0, 0.0666], ["N", 0.1667, 0.3333, 0.0666], ["N", 0.3333, 0.6667, 0.0666], ["N", 0.3333, 0.1667, 0.0666], ["N", 0.5, 0.5, 0.0666], ["N", 0.6667, 0.8333, 0.0666], ["N", 0.5, 0.0, 0.0666], ["N", 0.6667, 0.3333, 0.0666], ["N", 0.8333, 0.6667, 0.0666], ["N", 0.8333, 0.1667, 0.0666], ["Ga", 0.0, 0.5, 0.1068], ["Ga", 0.1667, 0.8333, 0.1068], ["Ga", 0.0, 0.0, 0.1068], ["Ga", 0.1667, 0.3333, 0.1068], ["Ga", 0.3333, 0.6667, 0.1068], ["Ga", 0.3333, 0.1667, 0.1068], ["Ga", 0.5, 0.5, 0.1068], ["Ga", 0.6667, 0.8333, 0.1068], ["Ga", 0.5, 0.0, 0.1068], ["Ga", 0.6667, 0.3333, 0.1068], ["Ga", 0.8333, 0.6667, 0.1068], ["Ga", 0.8333, 0.1667, 0.1068], ["N", 0.1667, 0.6667, 0.12], ["N", 0.3333, 1.0, 0.12], ["N", 0.1667, 0.1667, 0.12], ["N", 0.3333, 0.5, 0.12], ["N", 0.5, 0.8333, 0.12], ["N", 0.5, 0.3333, 0.12], ["N", 0.6667, 0.6667, 0.12], ["N", 0.8333, 1.0, 0.12], ["N", 0.6667, 0.1667, 0.12], ["N", 0.8333, 0.5, 0.12], ["N", 0.0, 0.8333, 0.12], ["N", 1.0, 0.3333, 0.12], ["Ga", 0.1667, 0.6667, 0.1603], ["Ga", 0.3333, 1.0, 0.1603], ["Ga", 0.1667, 0.1667, 0.1603], ["Ga", 0.3333, 0.5, 0.1603], ["Ga", 0.5, 0.8333, 0.1603], ["Ga", 0.5, 0.3333, 0.1603], ["Ga", 0.6667, 0.6667, 0.1603], ["Ga", 0.8333, 1.0, 0.1603], ["Ga", 0.6667, 0.1667, 0.1603], ["Ga", 0.8333, 0.5, 0.1603], ["Ga", 0.0, 0.8333, 0.1603], ["Ga", 1.0, 0.3333, 0.1603], ["N", 0.0, 0.5, 0.1734], ["N", 0.1667, 0.8333, 0.1734], ["N", 0.0, 0.0, 0.1734], ["N", 0.1667, 0.3333, 0.1734], ["N", 0.3333, 0.6667, 0.1734], ["N", 0.3333, 0.1667, 0.1734], ["N", 0.5, 0.5, 0.1734], ["N", 0.6667, 0.8333, 0.1734], ["N", 0.5, 0.0, 0.1734], ["N", 0.6667, 0.3333, 0.1734], ["N", 0.8333, 0.6667, 0.1734], ["N", 0.8333, 0.1667, 0.1734], ["Ga", 0.0, 0.5, 0.2137], ["Ga", 0.1667, 0.8333, 0.2137], ["Ga", 0.0, 0.0, 0.2137], ["Ga", 0.1667, 0.3333, 0.2137], ["Ga", 0.3333, 0.6667, 0.2137], ["Ga", 0.3333, 0.1667, 0.2137], ["Ga", 0.5, 0.5, 0.2137], ["Ga", 0.6667, 0.8333, 0.2137], ["Ga", 0.5, 0.0, 0.2137], ["Ga", 0.6667, 0.3333, 0.2137], ["Ga", 0.8333, 0.6667, 0.2137], ["Ga", 0.8333, 0.1667, 0.2137], ["N", 0.1667, 0.6667, 0.2269], ["N", 0.3333, 1.0, 0.2269], ["N", 0.1667, 0.1667, 0.2269], ["N", 0.3333, 0.5, 0.2269], ["N", 0.5, 0.8333, 0.2269], ["N", 0.5, 0.3333, 0.2269], ["N", 0.6667, 0.6667, 0.2269], ["N", 0.8333, 1.0, 0.2269], ["N", 0.6667, 0.1667, 0.2269], ["N", 0.8333, 0.5, 0.2269], ["N", 0.0, 0.8333, 0.2269], ["N", 1.0, 0.3333, 0.2269], ["H", 0.3333, 1.0, 0.2478], ["H", 0.1667, 0.1667, 0.2478], ["H", 0.3333, 0.5, 0.2478], ["H", 0.5, 0.8333, 0.2478], ["H", 0.6667, 0.6667, 0.2478], ["H", 0.6667, 0.1667, 0.2478], ["H", 0.8333, 0.5, 0.2478], ["H", 0.0, 0.8333, 0.2478], ["H", 1.0, 0.3333, 0.2478], ["O", 0.3376, 0.9082, 0.6668], ["O", 0.9566, 0.266, 0.6646], ["O", 0.0175, 0.7915, 0.8267], ["O", 0.7062, 0.6486, 0.756], ["O", 0.1395, 0.9753, 0.9244], ["Si", 0.6947, 0.7164, 0.6297], ["O", 0.6963, 0.442, 0.6625], ["O", 0.3396, 0.6513, 0.6139], ["O", 0.3008, 0.1005, 0.9633], ["O", 0.2793, 0.5359, 0.9078], ["O", 0.7545, 0.6792, 0.6986], ["Si", 0.4063, 0.6077, 0.8104], ["O", 0.887, 0.0095, 0.6564], ["O", 0.154, 0.0387, 0.8746], ["Si", 0.4597, 0.1557, 0.8307], ["O", 0.871, 0.6275, 0.7886], ["Ta", 0.2859, 0.9833, 0.6372], ["Si", 0.2183, 0.6739, 0.7783], ["Ta", 0.7196, 0.6953, 0.8734], ["O", 0.9956, 0.4796, 0.9619], ["Si", 0.2889, 0.2921, 0.6364], ["O", 0.439, 0.0109, 0.6142], ["O", 0.1428, 0.2671, 0.7935], ["O", 0.1243, 0.6531, 0.9196], ["O", 0.9568, 0.533, 0.6916], ["O", 0.3645, 0.4618, 0.8256], ["O", 0.8501, 0.8997, 0.7885], ["O", 0.3293, 0.8406, 0.776], ["Si", 0.4899, 0.7972, 0.8619], ["O", 0.7413, 0.2908, 0.8692], ["O", 0.6791, 0.8323, 0.6124], ["O", 0.4483, 0.5805, 0.7075], ["O", 0.5322, 0.1004, 0.7623], ["Ta", 0.5339, 0.022, 0.676], ["O", 0.9821, 0.387, 0.91], ["O", 0.8449, 0.5136, 0.9235], ["Ta", 0.1776, 0.1719, 0.942], ["O", 0.5979, 0.9186, 0.7815], ["O", 0.4545, 0.3828, 0.6424], ["Si", 0.7759, 0.5559, 0.7621], ["O", 0.8707, 0.1709, 0.6142], ["O", 0.482, 0.1701, 0.6592], ["O", 0.5022, 0.5889, 0.9682], ["Ta", 0.3056, 0.0599, 0.8943], ["O", 0.5429, 0.7913, 0.9256], ["O", 0.5993, 0.5066, 0.927], ["O", 0.8792, 0.8917, 0.8659], ["O", 0.0281, 0.0753, 0.8339], ["O", 0.1552, 0.8169, 0.9661], ["O", 0.2002, 0.5049, 0.6587], ["Ta", 0.318, 0.7128, 0.9216], ["Ta", 0.5959, 0.727, 0.6956], ["Si", 0.7188, 0.4913, 0.9435], ["Si", 0.9738, 0.9429, 0.641], ["O", 0.1759, 0.2859, 0.8632], ["Ta", 0.9121, 0.8813, 0.8239], ["O", 0.8237, 0.1451, 0.9618], ["O", 0.6622, 0.3546, 0.9622], ["O", 0.8495, 0.3096, 0.7375], ["Si", 0.4847, 0.9705, 0.784], ["O", 0.8225, 0.0344, 0.9028], ["O", 0.1038, 0.6421, 0.8018], ["Si", 0.853, 0.1302, 0.6458], ["O", 0.776, 0.638, 0.9627], ["O", 0.2903, 0.5872, 0.788], ["O", 0.2326, 0.3264, 0.9642], ["Si", 0.2323, 0.9457, 0.9466], ["O", 0.2259, 0.3724, 0.6156], ["O", 0.5433, 0.6578, 0.7917], ["O", 0.6025, 0.6804, 0.6571], ["Si", 0.9856, 0.5073, 0.93], ["Ta", 0.6752, 0.7996, 0.7686], ["Ta", 0.6286, 0.6882, 0.9405], ["O", 0.598, 0.3117, 0.8307], ["O", 0.6392, 0.1028, 0.9134], ["Ta", 0.6543, 0.2505, 0.7397], ["O", 0.1998, 0.2717, 0.6647], ["O", 0.5897, 0.1203, 0.7092], ["O", 0.029, 0.0523, 0.9638], ["O", 0.7401, 0.7241, 0.8326], ["O", 0.6214, 0.962, 0.8596], ["Ta", 0.6839, 0.0041, 0.9416], ["O", 0.3356, 0.9349, 0.923], ["O", 0.1302, 0.5243, 0.8586], ["O", 0.2899, 0.164, 0.6179], ["O", 0.6686, 0.836, 0.7316], ["O", 0.875, 0.5643, 0.7358], ["O", 0.6311, 0.3102, 0.6158], ["O", 0.1041, 0.3973, 0.7064], ["O", 0.331, 0.1721, 0.819], ["Ta", 0.0035, 0.0893, 0.8773], ["O", 0.0152, 0.0189, 0.6119], ["Ta", 0.7753, 0.5275, 0.696], ["O", 0.6303, 0.3729, 0.7149], ["Si", 0.9667, 0.6342, 0.8138], ["O", 0.3506, 0.2171, 0.9129], ["O", 0.4308, 0.7331, 0.8318], ["Ta", 0.2245, 0.2655, 0.8237], ["O", 0.5534, 0.698, 0.8732], ["O", 0.1395, 0.6073, 0.7487], ["O", 0.0601, 0.49, 0.6131], ["O", 0.3811, 0.7949, 0.8838], ["O", 0.1182, 0.9713, 0.6556], ["Si", 0.2046, 0.518, 0.6257], ["Si", 0.73, 0.407, 0.8508], ["O", 0.1644, 0.8388, 0.6143], ["Ta", 0.1254, 0.4121, 0.8838], ["O", 0.9303, 0.2114, 0.8663], ["Si", 0.1166, 0.355, 0.6743], ["O", 0.5422, 0.9859, 0.964], ["O", 0.7036, 0.5173, 0.869], ["O", 0.3211, 0.6887, 0.9595], ["O", 0.8745, 0.506, 0.8342], ["O", 0.6765, 0.3879, 0.7672], ["O", 0.7228, 0.8609, 0.9635], ["O", 0.6952, 0.091, 0.6549], ["O", 0.4272, 0.1016, 0.8631], ["O", 0.6625, 0.585, 0.608], ["Si", 0.5664, 0.3237, 0.6439], ["O", 0.7699, 0.7524, 0.9095], ["Ta", 0.7372, 0.1229, 0.8808], ["Ta", 0.0073, 0.4771, 0.7239], ["O", 0.0887, 0.1959, 0.9107], ["O", 0.5374, 0.8632, 0.6871], ["O", 0.4796, 0.0406, 0.8134], ["O", 0.8603, 0.7749, 0.6377]]}, "structure_after_r2scan": {"lattice_angstrom": [[9.567, 5.524, 0.0], [-9.567, 5.524, 0.0], [0.0, 0.0, 48.615]], "sites_fractional": [["Ga", 0.0067, 0.501, 0.5779], ["Ga", 0.162, 0.832, 0.5765], ["Ga", 0.9959, 0.9997, 0.5757], ["Ga", 0.1708, 0.3363, 0.5754], ["Ga", 0.3376, 0.6729, 0.5768], ["Ga", 0.3283, 0.1684, 0.5773], ["Ga", 0.5165, 0.5133, 0.5766], ["Ga", 0.6674, 0.8398, 0.5755], ["Ga", 0.4922, 0.0034, 0.579], ["Ga", 0.6632, 0.3304, 0.5793], ["Ga", 0.817, 0.6606, 0.5768], ["Ga", 0.8355, 0.167, 0.5777], ["N", 0.1684, 0.6693, 0.5636], ["N", 0.3269, 0.0035, 0.5635], ["N", 0.1657, 0.1689, 0.5633], ["N", 0.3414, 0.5045, 0.5643], ["N", 0.4994, 0.8412, 0.5644], ["N", 0.4987, 0.3362, 0.5652], ["N", 0.6671, 0.676, 0.5603], ["N", 0.8332, 0.0036, 0.5626], ["N", 0.6655, 0.1664, 0.5654], ["N", 0.8335, 0.4991, 0.5666], ["N", 0.9908, 0.8269, 0.5647], ["N", 0.0025, 0.3339, 0.5636], ["Ga", 0.1669, 0.667, 0.5238], ["Ga", 0.3329, 0.0006, 0.5238], ["Ga", 0.167, 0.1671, 0.5234], ["Ga", 0.3353, 0.5011, 0.5239], ["Ga", 0.4999, 0.8349, 0.5241], ["Ga", 0.4997, 0.3336, 0.5243], ["Ga", 0.6668, 0.668, 0.5219], ["Ga", 0.8331, 0.0006, 0.5233], ["Ga", 0.6663, 0.1661, 0.5248], ["Ga", 0.8336, 0.4997, 0.5248], ["Ga", 0.9984, 0.832, 0.5241], ["Ga", 0.9998, 0.3329, 0.5237], ["N", 0.0, 0.5, 0.5105], ["N", 0.1667, 0.8333, 0.5105], ["N", 0.0, 0.0, 0.5105], ["N", 0.1667, 0.3333, 0.5105], ["N", 0.3333, 0.6667, 0.5105], ["N", 0.3333, 0.1667, 0.5105], ["N", 0.5, 0.5, 0.5105], ["N", 0.6667, 0.8333, 0.5105], ["N", 0.5, 0.0, 0.5105], ["N", 0.6667, 0.3333, 0.5105], ["N", 0.8333, 0.6667, 0.5105], ["N", 0.8333, 0.1667, 0.5105], ["Ga", 0.0, 0.5, 0.4703], ["Ga", 0.1667, 0.8333, 0.4703], ["Ga", 0.0, 0.0, 0.4703], ["Ga", 0.1667, 0.3333, 0.4703], ["Ga", 0.3333, 0.6667, 0.4703], ["Ga", 0.3333, 0.1667, 0.4703], ["Ga", 0.5, 0.5, 0.4703], ["Ga", 0.6667, 0.8333, 0.4703], ["Ga", 0.5, 0.0, 0.4703], ["Ga", 0.6667, 0.3333, 0.4703], ["Ga", 0.8333, 0.6667, 0.4703], ["Ga", 0.8333, 0.1667, 0.4703], ["N", 0.1667, 0.6667, 0.4571], ["N", 0.3333, 1.0, 0.4571], ["N", 0.1667, 0.1667, 0.4571], ["N", 0.3333, 0.5, 0.4571], ["N", 0.5, 0.8333, 0.4571], ["N", 0.5, 0.3333, 0.4571], ["N", 0.6667, 0.6667, 0.4571], ["N", 0.8333, 1.0, 0.4571], ["N", 0.6667, 0.1667, 0.4571], ["N", 0.8333, 0.5, 0.4571], ["N", 0.0, 0.8333, 0.4571], ["N", 1.0, 0.3333, 0.4571], ["Ga", 0.1667, 0.6667, 0.4169], ["Ga", 0.3333, 1.0, 0.4169], ["Ga", 0.1667, 0.1667, 0.4169], ["Ga", 0.3333, 0.5, 0.4169], ["Ga", 0.5, 0.8333, 0.4169], ["Ga", 0.5, 0.3333, 0.4169], ["Ga", 0.6667, 0.6667, 0.4169], ["Ga", 0.8333, 1.0, 0.4169], ["Ga", 0.6667, 0.1667, 0.4169], ["Ga", 0.8333, 0.5, 0.4169], ["Ga", 0.0, 0.8333, 0.4169], ["Ga", 1.0, 0.3333, 0.4169], ["N", 0.0, 0.5, 0.4037], ["N", 0.1667, 0.8333, 0.4037], ["N", 0.0, 0.0, 0.4037], ["N", 0.1667, 0.3333, 0.4037], ["N", 0.3333, 0.6667, 0.4037], ["N", 0.3333, 0.1667, 0.4037], ["N", 0.5, 0.5, 0.4037], ["N", 0.6667, 0.8333, 0.4037], ["N", 0.5, 0.0, 0.4037], ["N", 0.6667, 0.3333, 0.4037], ["N", 0.8333, 0.6667, 0.4037], ["N", 0.8333, 0.1667, 0.4037], ["Ga", 0.0, 0.5, 0.3634], ["Ga", 0.1667, 0.8333, 0.3634], ["Ga", 0.0, 0.0, 0.3634], ["Ga", 0.1667, 0.3333, 0.3634], ["Ga", 0.3333, 0.6667, 0.3634], ["Ga", 0.3333, 0.1667, 0.3634], ["Ga", 0.5, 0.5, 0.3634], ["Ga", 0.6667, 0.8333, 0.3634], ["Ga", 0.5, 0.0, 0.3634], ["Ga", 0.6667, 0.3333, 0.3634], ["Ga", 0.8333, 0.6667, 0.3634], ["Ga", 0.8333, 0.1667, 0.3634], ["N", 0.1667, 0.6667, 0.3503], ["N", 0.3333, 1.0, 0.3503], ["N", 0.1667, 0.1667, 0.3503], ["N", 0.3333, 0.5, 0.3503], ["N", 0.5, 0.8333, 0.3503], ["N", 0.5, 0.3333, 0.3503], ["N", 0.6667, 0.6667, 0.3503], ["N", 0.8333, 1.0, 0.3503], ["N", 0.6667, 0.1667, 0.3503], ["N", 0.8333, 0.5, 0.3503], ["N", 0.0, 0.8333, 0.3503], ["N", 1.0, 0.3333, 0.3503], ["H", 0.3333, 1.0, 0.3293], ["H", 0.1667, 0.1667, 0.3293], ["H", 0.3333, 0.5, 0.3293], ["H", 0.5, 0.8333, 0.3293], ["H", 0.6667, 0.6667, 0.3293], ["H", 0.6667, 0.1667, 0.3293], ["H", 0.8333, 0.5, 0.3293], ["H", 0.0, 0.8333, 0.3293], ["H", 1.0, 0.3333, 0.3293], ["Ga", 0.0019, 0.4967, 0.9988], ["Ga", 0.1642, 0.8257, 0.0034], ["Ga", 0.0, 0.0006, 0.0007], ["Ga", 0.1729, 0.33, 0.0], ["Ga", 0.3334, 0.6644, 0.9972], ["Ga", 0.3321, 0.1569, 0.001], ["Ga", 0.4964, 0.5025, 0.0013], ["Ga", 0.6718, 0.8312, 0.0015], ["Ga", 0.5049, 0.9954, 0.001], ["Ga", 0.6672, 0.3333, 0.9995], ["Ga", 0.8294, 0.6617, 0.9999], ["Ga", 0.8352, 0.1653, 0.9994], ["N", 0.1671, 0.6599, 0.0135], ["N", 0.3374, 0.9943, 0.0139], ["N", 0.1698, 0.1628, 0.0142], ["N", 0.3294, 0.4999, 0.0137], ["N", 0.5012, 0.8267, 0.0129], ["N", 0.4967, 0.3314, 0.0119], ["N", 0.6682, 0.6647, 0.0146], ["N", 0.8348, 0.0005, 0.014], ["N", 0.6686, 0.1675, 0.0128], ["N", 0.8358, 0.4987, 0.0128], ["N", 0.9959, 0.8304, 0.0129], ["N", 0.0033, 0.3293, 0.012], ["Ga", 0.167, 0.6644, 0.0533], ["Ga", 0.3345, 0.9997, 0.0539], ["Ga", 0.167, 0.1666, 0.0538], ["Ga", 0.3322, 0.5006, 0.0533], ["Ga", 0.4993, 0.8313, 0.0531], ["Ga", 0.4996, 0.3334, 0.0529], ["Ga", 0.6673, 0.6667, 0.054], ["Ga", 0.8337, 0.0005, 0.0537], ["Ga", 0.6674, 0.1671, 0.0531], ["Ga", 0.8343, 0.5003, 0.053], ["Ga", 0.9983, 0.8329, 0.0534], ["Ga", 0.0007, 0.3329, 0.0526], ["N", 0.0, 0.5, 0.0666], ["N", 0.1667, 0.8333, 0.0666], ["N", 0.0, 0.0, 0.0666], ["N", 0.1667, 0.3333, 0.0666], ["N", 0.3333, 0.6667, 0.0666], ["N", 0.3333, 0.1667, 0.0666], ["N", 0.5, 0.5, 0.0666], ["N", 0.6667, 0.8333, 0.0666], ["N", 0.5, 0.0, 0.0666], ["N", 0.6667, 0.3333, 0.0666], ["N", 0.8333, 0.6667, 0.0666], ["N", 0.8333, 0.1667, 0.0666], ["Ga", 0.0, 0.5, 0.1068], ["Ga", 0.1667, 0.8333, 0.1068], ["Ga", 0.0, 0.0, 0.1068], ["Ga", 0.1667, 0.3333, 0.1068], ["Ga", 0.3333, 0.6667, 0.1068], ["Ga", 0.3333, 0.1667, 0.1068], ["Ga", 0.5, 0.5, 0.1068], ["Ga", 0.6667, 0.8333, 0.1068], ["Ga", 0.5, 0.0, 0.1068], ["Ga", 0.6667, 0.3333, 0.1068], ["Ga", 0.8333, 0.6667, 0.1068], ["Ga", 0.8333, 0.1667, 0.1068], ["N", 0.1667, 0.6667, 0.12], ["N", 0.3333, 1.0, 0.12], ["N", 0.1667, 0.1667, 0.12], ["N", 0.3333, 0.5, 0.12], ["N", 0.5, 0.8333, 0.12], ["N", 0.5, 0.3333, 0.12], ["N", 0.6667, 0.6667, 0.12], ["N", 0.8333, 1.0, 0.12], ["N", 0.6667, 0.1667, 0.12], ["N", 0.8333, 0.5, 0.12], ["N", 0.0, 0.8333, 0.12], ["N", 1.0, 0.3333, 0.12], ["Ga", 0.1667, 0.6667, 0.1603], ["Ga", 0.3333, 1.0, 0.1603], ["Ga", 0.1667, 0.1667, 0.1603], ["Ga", 0.3333, 0.5, 0.1603], ["Ga", 0.5, 0.8333, 0.1603], ["Ga", 0.5, 0.3333, 0.1603], ["Ga", 0.6667, 0.6667, 0.1603], ["Ga", 0.8333, 1.0, 0.1603], ["Ga", 0.6667, 0.1667, 0.1603], ["Ga", 0.8333, 0.5, 0.1603], ["Ga", 0.0, 0.8333, 0.1603], ["Ga", 1.0, 0.3333, 0.1603], ["N", 0.0, 0.5, 0.1734], ["N", 0.1667, 0.8333, 0.1734], ["N", 0.0, 0.0, 0.1734], ["N", 0.1667, 0.3333, 0.1734], ["N", 0.3333, 0.6667, 0.1734], ["N", 0.3333, 0.1667, 0.1734], ["N", 0.5, 0.5, 0.1734], ["N", 0.6667, 0.8333, 0.1734], ["N", 0.5, 0.0, 0.1734], ["N", 0.6667, 0.3333, 0.1734], ["N", 0.8333, 0.6667, 0.1734], ["N", 0.8333, 0.1667, 0.1734], ["Ga", 0.0, 0.5, 0.2137], ["Ga", 0.1667, 0.8333, 0.2137], ["Ga", 0.0, 0.0, 0.2137], ["Ga", 0.1667, 0.3333, 0.2137], ["Ga", 0.3333, 0.6667, 0.2137], ["Ga", 0.3333, 0.1667, 0.2137], ["Ga", 0.5, 0.5, 0.2137], ["Ga", 0.6667, 0.8333, 0.2137], ["Ga", 0.5, 0.0, 0.2137], ["Ga", 0.6667, 0.3333, 0.2137], ["Ga", 0.8333, 0.6667, 0.2137], ["Ga", 0.8333, 0.1667, 0.2137], ["N", 0.1667, 0.6667, 0.2269], ["N", 0.3333, 1.0, 0.2269], ["N", 0.1667, 0.1667, 0.2269], ["N", 0.3333, 0.5, 0.2269], ["N", 0.5, 0.8333, 0.2269], ["N", 0.5, 0.3333, 0.2269], ["N", 0.6667, 0.6667, 0.2269], ["N", 0.8333, 1.0, 0.2269], ["N", 0.6667, 0.1667, 0.2269], ["N", 0.8333, 0.5, 0.2269], ["N", 0.0, 0.8333, 0.2269], ["N", 1.0, 0.3333, 0.2269], ["H", 0.3333, 1.0, 0.2478], ["H", 0.1667, 0.1667, 0.2478], ["H", 0.3333, 0.5, 0.2478], ["H", 0.5, 0.8333, 0.2478], ["H", 0.6667, 0.6667, 0.2478], ["H", 0.6667, 0.1667, 0.2478], ["H", 0.8333, 0.5, 0.2478], ["H", 0.0, 0.8333, 0.2478], ["H", 1.0, 0.3333, 0.2478], ["O", 0.3309, 0.901, 0.6667], ["O", 0.9561, 0.2668, 0.6639], ["O", 0.021, 0.7825, 0.8256], ["O", 0.6969, 0.6298, 0.758], ["O", 0.1341, 0.9655, 0.9248], ["Si", 0.6945, 0.7149, 0.6296], ["O", 0.6896, 0.4322, 0.663], ["O", 0.3372, 0.6508, 0.6141], ["O", 0.2975, 0.0942, 0.9631], ["O", 0.2757, 0.5241, 0.908], ["O", 0.7437, 0.6652, 0.6995], ["Si", 0.3968, 0.5943, 0.8108], ["O", 0.8853, 0.01, 0.6564], ["O", 0.1405, 0.0202, 0.8748], ["Si", 0.4527, 0.1442, 0.8303], ["O", 0.8736, 0.6101, 0.7884], ["Ta", 0.2825, 0.9798, 0.6372], ["Si", 0.2103, 0.6582, 0.7788], ["Ta", 0.7082, 0.6797, 0.8723], ["O", 0.9925, 0.4731, 0.962], ["Si", 0.2865, 0.2895, 0.636], ["O", 0.4358, 0.0045, 0.6143], ["O", 0.1365, 0.2542, 0.793], ["O", 0.1196, 0.6422, 0.9192], ["O", 0.9477, 0.5195, 0.6922], ["O", 0.3499, 0.4489, 0.8265], ["O", 0.842, 0.8836, 0.7888], ["O", 0.3171, 0.8259, 0.7766], ["Si", 0.4792, 0.7863, 0.861], ["O", 0.7326, 0.2789, 0.8694], ["O", 0.6756, 0.8291, 0.6124], ["O", 0.4343, 0.5643, 0.705], ["O", 0.5239, 0.083, 0.7623], ["Ta", 0.5278, 0.0122, 0.6756], ["O", 0.9772, 0.3745, 0.9105], ["O", 0.8414, 0.5044, 0.9231], ["Ta", 0.1713, 0.162, 0.9418], ["O", 0.5845, 0.8986, 0.7822], ["O", 0.4522, 0.3791, 0.642], ["Si", 0.7689, 0.5382, 0.7632], ["O", 0.8648, 0.1687, 0.6141], ["O", 0.4755, 0.1633, 0.6587], ["O", 0.4983, 0.5802, 0.9677], ["Ta", 0.2963, 0.0467, 0.8939], ["O", 0.5379, 0.7801, 0.9253], ["O", 0.5952, 0.4957, 0.9274], ["O", 0.8653, 0.8792, 0.8643], ["O", 0.0227, 0.0631, 0.8339], ["O", 0.1537, 0.8104, 0.9663], ["O", 0.1989, 0.5029, 0.6588], ["Ta", 0.313, 0.7009, 0.9214], ["Ta", 0.5858, 0.7128, 0.6955], ["Si", 0.7168, 0.4826, 0.9435], ["Si", 0.9724, 0.9443, 0.641], ["O", 0.1662, 0.2714, 0.8634], ["Ta", 0.9101, 0.867, 0.8236], ["O", 0.8163, 0.1361, 0.9616], ["O", 0.6624, 0.3469, 0.9624], ["O", 0.8399, 0.293, 0.7372], ["Si", 0.4738, 0.9539, 0.7842], ["O", 0.8134, 0.0203, 0.902], ["O", 0.1006, 0.6193, 0.8037], ["Si", 0.8501, 0.1299, 0.6457], ["O", 0.7744, 0.6306, 0.9624], ["O", 0.2912, 0.5765, 0.7861], ["O", 0.224, 0.3169, 0.9637], ["Si", 0.2295, 0.9384, 0.9466], ["O", 0.2248, 0.3714, 0.6155], ["O", 0.5418, 0.6444, 0.7949], ["O", 0.6012, 0.6751, 0.6569], ["Si", 0.9815, 0.4973, 0.9299], ["Ta", 0.665, 0.7811, 0.7697], ["Ta", 0.6258, 0.6783, 0.9402], ["O", 0.5935, 0.2983, 0.8299], ["O", 0.6314, 0.0889, 0.9131], ["Ta", 0.6453, 0.2351, 0.74], ["O", 0.1976, 0.2688, 0.6643], ["O", 0.5789, 0.107, 0.709], ["O", 0.0235, 0.0417, 0.9637], ["O", 0.7447, 0.7013, 0.8322], ["O", 0.6104, 0.9504, 0.8584], ["Ta", 0.6762, 0.994, 0.9418], ["O", 0.3304, 0.9259, 0.9229], ["O", 0.1252, 0.5123, 0.8594], ["O", 0.2878, 0.1619, 0.6175], ["O", 0.6512, 0.8113, 0.7326], ["O", 0.8644, 0.5483, 0.7362], ["O", 0.6288, 0.3071, 0.6156], ["O", 0.1004, 0.3885, 0.7066], ["O", 0.3259, 0.1633, 0.8184], ["Ta", 0.993, 0.0755, 0.8773], ["O", 0.0133, 0.0204, 0.6119], ["Ta", 0.7658, 0.5138, 0.6969], ["O", 0.6206, 0.359, 0.7157], ["Si", 0.9655, 0.6209, 0.8146], ["O", 0.3407, 0.2052, 0.912], ["O", 0.4131, 0.7203, 0.8313], ["Ta", 0.2147, 0.2512, 0.8235], ["O", 0.5451, 0.6873, 0.871], ["O", 0.1264, 0.5922, 0.7498], ["O", 0.0583, 0.4885, 0.6131], ["O", 0.3735, 0.7839, 0.8836], ["O", 0.1169, 0.9722, 0.6555], ["Si", 0.2027, 0.5166, 0.6259], ["Si", 0.7202, 0.3944, 0.851], ["O", 0.16, 0.8372, 0.6141], ["Ta", 0.1195, 0.3985, 0.8842], ["O", 0.9211, 0.199, 0.8661], ["Si", 0.1153, 0.3525, 0.6742], ["O", 0.5344, 0.9763, 0.9639], ["O", 0.6833, 0.4966, 0.8693], ["O", 0.3168, 0.6794, 0.9594], ["O", 0.868, 0.4987, 0.8358], ["O", 0.67, 0.3705, 0.7682], ["O", 0.7184, 0.853, 0.9631], ["O", 0.693, 0.0899, 0.6554], ["O", 0.4184, 0.0913, 0.8626], ["O", 0.6641, 0.5848, 0.6079], ["Si", 0.562, 0.3175, 0.6437], ["O", 0.7614, 0.7389, 0.9083], ["Ta", 0.7272, 0.1095, 0.8802], ["Ta", 0.9982, 0.4624, 0.7242], ["O", 0.0793, 0.182, 0.9105], ["O", 0.5354, 0.8551, 0.6865], ["O", 0.4693, 0.0265, 0.8133], ["O", 0.8602, 0.7765, 0.6377]]}, "definitions": "The barrier for holes is the channel's valence edge less the insulator's, and that for electrons is the insulator's conduction edge less the channel's. By our own rule, the glass's valence edge passes over one filled level for every 20 anions, which in oxides usually puts it 0.2 to 0.7 eV under the highest, and with nitrogen can put it further. Its conduction edge passes over up to as many empty levels that are spread over fewer than ten atoms.", "run_times": ["r²SCAN and HSE06 on the channel's crystal (4 atoms): 11 s on 16 vCPUs (Intel Xeon).", "melt, quench and vibrations of the glass with PET-MAD, 6 runs (104 atoms): 1,718 to 2,191 s each on 4 vCPUs (AMD EPYC).", "r²SCAN relaxation of the glass in the DFT code, 6 runs (104 atoms): 182 to 539 s each on 16 vCPUs (AMD EPYC, Intel Xeon).", "levels of the glass in the DFT code, once with HSE06 and twice with dielectric-dependent PBE0, 6 runs (104 atoms): 229 to 577 s each on 16 vCPUs (AMD EPYC, Intel Xeon).", "melt and quench of the insulator on the channel with PET-MAD, 10 runs (294 atoms): 767 to 2,152 s each on 16 vCPUs (AMD EPYC, Intel Xeon).", "r²SCAN relaxation of the stack in the DFT code, 10 runs (384 atoms): 377 to 738 s each on 16 vCPUs (AMD EPYC, Intel Xeon)."]}